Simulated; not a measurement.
{"formula": "CdMn5Br12", "space_group": "C2/m", "property": "a calculation that gave no result", "of": {"calculation": "magnetocrystalline anisotropy", "settings": {"functional": "r2SCAN", "self-consistent": false}}, "method": {"name": "magnetocrystalline anisotropy, for the crystal as relaxed in r²SCAN+U+rVV10 (U = 1.7 eV on Mn)", "program": "dft"}, "notes": ["The remaining notes are on the crystal's structure and ground state.", "In our tests on five chlorides and bromides, the gap in r²SCAN with a U was up to 1.5 eV too narrow.", "r²SCAN+U+rVV10 can choose the wrong magnetic order, or give one to a crystal that really has none."], "caution": "The crystal's structure or ground state is in some doubt; see the notes after the results.", "structure": {"cell": {"a": 6.724, "b": 11.646, "c": 12.723, "beta": 100.14}, "sites": [["Cd", "2a", 0, 0, 0], ["Mn", "2d", 0, 0.5, 0.5], ["Mn", "4g", 0, 0.3334, 0], ["Mn", "4h", 0, 0.1667, 0.5], ["Br", "4i", 0.2066, 0, 0.6205], ["Br", "4i", 0.3831, 0, 0.1232], ["Br", "8j", 0.2068, 0.3334, 0.6204], ["Br", "8j", 0.13, 0.171, 0.8768]], "relaxed_in": "r²SCAN+U+rVV10 (U = 1.7 eV on Mn)", "starting_structure": "a guess, made by putting other elements into another crystal's structure, and relaxing or resizing it with learned potentials"}, "ground_state": {"method": "r²SCAN+U+rVV10", "program": "dft", "energy_above_hull_meV_per_atom": 1, "magnetic_order": "ferrimagnetic", "kind_of_order_is_decided_in_this_method": false}, "notes_on_the_results": {"notes": ["The anisotropy is not settled, since the spins' response to spin–orbit coupling comes out unstable. An unstable response may be the method's fault, or the calculated collinear order may be no minimum.", "The remaining notes are on the crystal's structure and ground state.", "The magnetic order is undecided, since the lowest states are too close to rank with confidence."]}, "run_times": {"this_calculation": ["r²SCAN single point with force-theorem magnetic anisotropy, stopped by an error, 3 runs (18 atoms, 24 k-points, spin-polarised): 68 s to 2.0 min each on 16 vCPUs (Intel Xeon), summing to 4.5 min."]}}